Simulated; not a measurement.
{"material": "amorphous In₃₈Al₂₅Zn₁₉Sn₁₈ oxide", "family": "amorphous oxide semiconductors", "design": {"base": "In", "second": "Sn", "second_percent": 18, "third": "Zn", "third_percent": 19, "fourth": "Al", "fourth_percent": 25}, "nominal_atomic_percent": {"Al": 10.02, "In": 15.23, "O": 59.92, "Sn": 7.21, "Zn": 7.62}, "method": "One cell of this glass, which learned potentials quenched from the melt and DFT then relaxed. One cell's values scatter about the glass's. Springs kept the hot anions from pairing. So fast a quench leaves more disorder than a real glass has, and the composition may really crystallise or unmix. VASP then calculated the cells in r²SCAN+rVV10 at one k-point, without spin. A cell counts as relaxed if no force is over 0.15 eV/Å. A learned potential proposes how the ions follow a strain or a field, and directions in which it slides are pinned. That can leave one cell's modulus a fifth too high. The moduli are Voigt's averages, an upper bound. Neighbours are counted within 1.32 times the cation's usual distance to its three nearest anions, and their means are over the cations. The mean bond length averages each kind of bond's median. The formation energy is from the elements' crystals and molecules, whose runs had their own cutoff and k-meshes, with no correction. The electrons' responses are plain r²SCAN's. ε∞ is from our DFT code, by perturbation theory on a 3×3×3 mesh, with the cells as VASP had relaxed them. The ions' part of κ is VASP's, with Born charges from a finite field at one k-point. The spectrum is VASP's, of independent electrons on a 3×3×3 mesh, with the empty bands raised by HSE06's shift. Tauc's line is fitted where α is 30,000 to 200,000 per cm, and no gap is given where it ends well below the cells' lowest transitions. The index is at 633 nm, from our DFT code's ε∞, with that spectrum's dispersion.", "check_against_measurements": {"summary": "Against measurements on dense films and bulk glasses of oxides and oxynitrides, this method's mean error, and its root-mean-square error in a change, were: density 1% low and 5% (45 cases); Young's modulus 18% low and 21% (29 cases); index 1% high and 3% (34 cases); dielectric constant κ 3% low and 37% (76 cases); Tauc gap 13% low and 23% (31 cases, and 1 with no value). Over amorphous materials of all sorts, they were 1% high and 2% for 50 bond lengths, and 1% high and 13% for 53 coordination numbers. No formation energy or thermal conductivity was compared. Those cases had ε∞ from VASP's finite field at one k-point, so the index and κ with our DFT code's ε∞ haven't been compared with measurements.", "properties": {"density": {"bar": "met", "least_change_taken_as_resolved": "12%"}, "Young's modulus": {"bar": "missed, with an error in a change of 21% (23% among films), against a bar of 11% and 64% for predicting no change", "least_change_taken_as_resolved": "26%"}, "refractive index": {"bar": "missed, with an error in a change of 4.1% among films, against a bar of 3.5% and 19% for predicting no change", "least_change_taken_as_resolved": "7%"}, "dielectric constant κ": {"bar": "missed, with an error in a change of 37% (45% among films), against a bar of 15% and 90% for predicting no change", "least_change_taken_as_resolved": "57%"}, "mean bond length": {"bar": "missed, with an error in a change of 2.7% among films, against a bar of 2% and 22% for predicting no change", "least_change_taken_as_resolved": "4%"}, "mean coordination number": {"bar": "missed, with an error in a change of 13% (15% among films), against a bar of 10% and 69% for predicting no change", "least_change_taken_as_resolved": "17%"}}}, "atoms_in_the_cell": {"Al": 10, "In": 16, "O": 61, "Sn": 7, "Zn": 8}, "density_g_per_cm3": 5.899, "youngs_modulus_gpa": 118.133, "mean_coordination": 5.195, "mean_bond_length_angstrom": 2.037, "formation_energy_ev_per_atom": -2.088, "static_dielectric_constant": 15.258, "refractive_index": 2.044, "bulk_modulus_gpa": 123.803, "shear_modulus_gpa": 44.048, "electronic_dielectric_constant": 3.999, "hse06_gap_between_levels_at_gamma_ev": 2.487, "failures": [], "structure_from_the_learned_potential": {"cubic_cell_side_angstrom": 10.795, "positions_angstrom": {"Al": [[0.72, 4.827, 7.547], [4.534, 2.031, 5.861], [6.402, 10.502, 6.568], [0.366, 3.725, 4.417], [5.557, 3.239, 2.774], [2.08, 2.129, 6.755], [9.474, 9.368, 0.124], [9.356, 5.584, 5.162], [8.422, 0.622, 3.654], [7.724, 3.003, 6.175]], "In": [[8.709, 8.702, 6.245], [9.968, 1.086, 6.112], [10.644, 2.247, 1.234], [8.21, 4.483, 2.292], [8.377, 0.723, 8.844], [2.102, 9.784, 1.068], [6.178, 6.698, 8.198], [7.687, 8.107, 2.614], [5.901, 9.526, 10.431], [3.045, 6.91, 9.798], [8.801, 3.771, 9.329], [7.285, 1.45, 0.87], [2.474, 9.903, 4.575], [3.775, 10.013, 8.174], [10.594, 8.624, 3.514], [5.588, 4.49, 10.425]], "O": [[5.154, 6.238, 6.326], [8.974, 1.389, 2.12], [6.42, 8.826, 6.057], [1.264, 9.997, 2.902], [0.594, 2.507, 5.692], [3.401, 0.752, 2.405], [5.875, 10.753, 8.285], [7.993, 7.457, 7.746], [3.16, 10.741, 10.227], [4.919, 8.275, 9.097], [1.925, 4.376, 3.798], [8.602, 6.41, 1.732], [3.347, 3.36, 6.281], [7.202, 10.094, 3.391], [7.188, 2.205, 9.676], [9.363, 9.096, 1.881], [7.825, 10.319, 0.006], [9.887, 1.954, 10.025], [4.456, 2.806, 9.884], [3.691, 6.738, 3.847], [4.347, 5.691, 0.878], [1.532, 5.68, 0.045], [9.363, 9.741, 9.073], [8.84, 2.497, 7.496], [6.102, 8.162, 1.198], [8.377, 1.918, 4.905], [3.228, 8.097, 0.839], [3.491, 8.934, 6.258], [1.359, 8.061, 4.881], [6.542, 4.445, 3.527], [0.601, 6.909, 2.497], [2.189, 8.637, 8.692], [10.63, 8.294, 7.302], [6.485, 1.696, 2.884], [4.318, 9.235, 3.544], [7.213, 5.172, 9.364], [1.421, 3.28, 8.017], [1.8, 2.394, 0.313], [0.76, 0.58, 7.641], [9.089, 7.307, 4.685], [9.625, 10.305, 4.638], [2.059, 6.016, 7.688], [6.168, 7.156, 3.709], [0.127, 5.129, 5.865], [0.384, 10.125, 10.737], [4.553, 2.711, 4.165], [5.375, 0.46, 5.334], [6.613, 3.534, 1.196], [9.764, 4.22, 0.754], [8.157, 10.706, 6.847], [10.186, 5.17, 8.638], [9.685, 4.492, 3.779], [2.672, 1.129, 5.106], [3.603, 1.199, 7.451], [3.894, 3.221, 1.819], [0.697, 2.339, 3.105], [7.976, 4.773, 5.946], [5.413, 0.379, 0.88], [6.059, 2.65, 6.698], [10.035, 7.653, 10.407], [4.465, 5.568, 8.909]], "Sn": [[5.35, 0.131, 3.239], [10.495, 6.183, 0.897], [3.717, 1.578, 0.458], [0.486, 9.668, 8.695], [2.681, 2.447, 3.489], [4.578, 7.259, 2.119], [4.882, 7.916, 5.145]], "Zn": [[6.349, 5.449, 5.046], [3.684, 4.939, 7.21], [2.669, 4.492, 0.958], [1.653, 7.635, 6.735], [5.462, 1.969, 8.472], [0.902, 2.117, 9.355], [9.562, 6.984, 8.647], [1.823, 6.317, 3.878]]}}, "structure_relaxed_by_dft": {"cubic_cell_side_angstrom": 10.769, "positions_angstrom": {"Al": [[0.738, 4.813, 7.554], [4.519, 2.03, 5.845], [6.383, 10.476, 6.549], [0.361, 3.713, 4.415], [5.547, 3.235, 2.771], [2.075, 2.117, 6.746], [9.448, 9.36, 0.123], [9.342, 5.58, 5.173], [8.393, 0.623, 3.641], [7.702, 3.006, 6.158]], "In": [[8.689, 8.685, 6.215], [9.937, 1.083, 6.101], [10.622, 2.223, 1.232], [8.205, 4.465, 2.294], [8.326, 0.722, 8.816], [2.095, 9.759, 1.054], [6.173, 6.684, 8.174], [7.667, 8.076, 2.599], [5.891, 9.503, 10.399], [3.033, 6.883, 9.754], [8.79, 3.76, 9.313], [7.267, 1.455, 0.862], [2.453, 9.881, 4.56], [3.762, 9.983, 8.156], [10.566, 8.599, 3.496], [5.597, 4.487, 10.403]], "O": [[5.126, 6.229, 6.318], [8.95, 1.389, 2.115], [6.394, 8.804, 6.042], [1.253, 9.973, 2.882], [0.588, 2.5, 5.694], [3.379, 0.74, 2.398], [5.874, 10.733, 8.269], [7.981, 7.428, 7.701], [3.136, 10.722, 10.182], [4.908, 8.257, 9.064], [1.919, 4.361, 3.795], [8.561, 6.387, 1.684], [3.33, 3.356, 6.251], [7.178, 10.065, 3.379], [7.156, 2.222, 9.651], [9.338, 9.073, 1.872], [7.808, 10.295, 0.015], [9.85, 1.929, 10.003], [4.432, 2.821, 9.871], [3.676, 6.715, 3.837], [4.354, 5.666, 0.896], [1.536, 5.667, 0.034], [9.326, 9.72, 9.04], [8.817, 2.49, 7.478], [6.08, 8.149, 1.191], [8.35, 1.924, 4.886], [3.213, 8.07, 0.825], [3.469, 8.914, 6.25], [1.349, 8.037, 4.86], [6.542, 4.421, 3.542], [0.588, 6.885, 2.476], [2.178, 8.613, 8.684], [10.609, 8.278, 7.265], [6.469, 1.687, 2.87], [4.292, 9.207, 3.525], [7.228, 5.186, 9.355], [1.436, 3.266, 8.019], [1.79, 2.384, 0.318], [0.772, 0.578, 7.627], [9.063, 7.285, 4.66], [9.599, 10.279, 4.621], [2.072, 6.008, 7.692], [6.155, 7.135, 3.703], [0.136, 5.117, 5.876], [0.378, 10.125, 10.706], [4.547, 2.681, 4.151], [5.354, 0.456, 5.321], [6.603, 3.531, 1.203], [9.76, 4.196, 0.758], [8.135, 10.683, 6.816], [10.184, 5.156, 8.652], [9.665, 4.494, 3.788], [2.664, 1.125, 5.106], [3.606, 1.2, 7.44], [3.893, 3.205, 1.821], [0.686, 2.332, 3.107], [7.963, 4.773, 5.959], [5.392, 0.383, 0.857], [6.042, 2.645, 6.681], [10.033, 7.657, 10.367], [4.476, 5.551, 8.894]], "Sn": [[5.327, 0.132, 3.232], [10.469, 6.163, 0.867], [3.701, 1.575, 0.452], [0.477, 9.634, 8.675], [2.669, 2.442, 3.485], [4.56, 7.244, 2.113], [4.856, 7.895, 5.131]], "Zn": [[6.339, 5.453, 5.04], [3.696, 4.917, 7.196], [2.674, 4.477, 0.943], [1.662, 7.612, 6.712], [5.417, 1.978, 8.454], [0.898, 2.063, 9.326], [9.545, 6.962, 8.614], [1.811, 6.294, 3.862]]}}, "run_times": ["r²SCAN response to a field in our DFT code, 4 runs (95 to 102 atoms): 24 to 28 s each on one H100."]}